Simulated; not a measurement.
{"formula": "LiPt", "space_group": "P-6m2", "property": "electric field gradients and quadrupole couplings", "method": {"name": "r²SCAN", "program": "dft", "known_error": "These runs use's own PAW data, which differ from the ground state's."}, "notes": ["The gradients are for atoms at rest. Vzz is the tensor's principal value of largest size. A coupling is the size of eQVzz/h, for the isotope's tabulated quadrupole moment Q (Stone, IAEA, INDC(NDS)-0833, 2021).", "Spin–orbit coupling is left out, which can move the gradients at and beside Pt. In our tests it moved some heavy elements' by next to nothing, and Bi's in Bi₂Se₃ by over half.", "We haven't compared a gradient at Pt with measurement, so the known error doesn't cover it."], "caution": "Some of these results are doubtful; see the notes after them.", "structure": {"cell": {"a": 2.74, "c": 4.181}, "sites": [["Li", "1a", 0, 0, 0], ["Pt", "1d", "1/3", "2/3", 0.5]], "relaxed_in": "r²SCAN", "starting_structure": "a measured one from the Crystallography Open Database"}, "values": {"sites": {"Li": {"Vzz_1e21_V_per_m2": -0.23, "asymmetry": 0.0, "isotope": "7Li", "quadrupole_coupling_size_MHz": 0.219, "highest_NQR_line_MHz": 0.11}, "Pt": {"Vzz_1e21_V_per_m2": 30.3, "asymmetry": 0.0, "Vzz_axis": "along c"}}}, "ground_state": {"method": "r²SCAN", "program": "dft", "energy_above_hull_meV_per_atom": 0, "magnetic_order": "none"}, "notes_on_the_results": {"notes": ["By Löwdin's projections in the DFT code, Pt's d orbitals hold 9.18 electrons, and dxy + dx²−y² − (dxz + dyz)/2 − dz² is −0.32, with z along the axis of Vzz. These counts move charge from anions to cations, so they compare only between sites with like neighbours, and to about 0.03 electron. A positive imbalance makes Vzz more positive, but uneven p orbitals, which aren't counted, often outweigh it.", "The gradient at Pt is what is left of large parts that cancel.", "At Li, a coarser mesh of k-points may change the gradient by up to a quarter, or by 0.04 × 10²¹ V/m² where it is small."]}, "run_times": {"this_property": ["r²SCAN single point with electric field gradients (2 atoms, 45,387 k-points): 52 s on 4 vCPUs (Intel Xeon).", "r²SCAN single point with electric field gradients on a coarser k-mesh as a check (2 atoms, 18,000 k-points): 15 s on 4 vCPUs (Intel Xeon).", "r²SCAN single point (2 atoms, 9,216 k-points): 9 s on 4 vCPUs (AMD EPYC).", "Together these used 5.1 vCPU-minutes."]}}